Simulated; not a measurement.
{"material": "amorphous SiO₂/largely crystalline HfO₂ with an oxide layer of 75% Sm and 25% Ga", "family": "dipole layers between amorphous silica and largely crystalline hafnia", "design": {"dopant": "Sm", "codopant": "Ga", "share": 25}, "added_cations_1e14_per_cm2": {"Ga": 1.81, "Sm": 5.44}, "method": "Learned potentials made this structure. NEP89 quenched the two films, and PET-MAD relaxed them, and then, with every mass set to 25 u, melted the middle of the stack at 5000 K, held it at 3200 K for 4.5 ps, cooled it to 1400 K in 9 ps and then to 100 K, and relaxed it. r²SCAN in our DFT code at 500 eV (PAW, Γ point, dipole correction) then relaxed it for up to 12 steps, towards 0.12 eV/Å. Atoms tagged 0 stayed where the potentials put them, and those tagged 2 moved as one body. The undoped stacks' and crystalline oxides' values were calculated beforehand in our DFT code, with the same PAW files. A threshold shift is the vacuum step of a blank, which is the same stack with a layer of HfO₂, less this stack's. The learned potential is poor for open 4f shells, so it melted Y in place of Sm, and only the DFT relaxation tells the two apart. There Sm is trivalent, with its 4f electrons held in the core, so their levels are left out of the gap.", "check_against_measurements": "This method missed its check: for six elements, differences between mean shifts were 0.32 V off, where 0.25 was allowed and predicting no change gives 0.44. That supports a large change's direction, and not its size. The other quantities are unchecked. No measured shift was compared for Ga. No measured shift was compared for Sm.", "limits": "There is no silicon channel, gate metal or fixed charge, and the layer was put at the interface by hand. The potentials have no explicit long-range electrostatics. PET-MAD's energies favour large dipoles more than r²SCAN's do, so it probably exaggerates differences between layers. The slab's free faces can set its gap. The melt's height is fixed by an assumed volume for each oxide, which the added thickness mostly repeats.", "note": "This is one small glass. Its step scatters from glass to glass by 0.6 to 1.2 V, depending on the layer, so only the mean of many is a prediction. A state's shares are as our DFT code divides it among the atoms, and another division would give other shares.", "caution": "Some of these results are doubtful; see the notes after them.", "zero_of_the_shifts": "The blank only adds HfO₂ to HfO₂, which should shift nothing, yet its vacuum step lies 0.26 ± 0.05 V from that of the stack with no layer, for an unknown cause. So the zero of these shifts is unsure by about that much, and those from the blank were mostly more negative than the measured ones.", "threshold_shift_of_all_cells_V": {"mean": -0.354, "standard_error": 0.072, "cells": 126, "mean_from_the_stack_with_no_layer": -0.102}, "r2SCAN": {"vacuum_step_hafnia_less_silica_eV": -1.437, "slab_gap_eV": 4.292, "highest_filled_state_shares": {"Si": 0.02, "O": 0.96, "Hf": 0.01, "Sm": 0.02, "Ga": 0.0}, "lowest_empty_state_shares": {"Si": 0.0, "O": 0.4, "Hf": 0.6, "Sm": 0.0, "Ga": 0.0}, "threshold_shift_V": -0.705, "largest_force_left_eV_per_angstrom": 0.117, "dopants": {"Ga": {"effective_coordination_number": 3.99, "oxygen_bond_angstrom": 1.863, "share_of_its_oxygens_on_Si": 0.71, "share_of_its_oxygens_on_Hf": 0.29}, "Sm": {"effective_coordination_number": 5.53, "oxygen_bond_angstrom": 2.345, "share_of_its_oxygens_on_Si": 0.63, "share_of_its_oxygens_on_Hf": 0.53}}, "Si_O_Si_bridges": 36, "oxygens_on_one_Si": 24, "O_O_bonds": 0}, "structure_from_the_learned_potentials": {"cell_angstrom": [10.5, 10.5, 29.0], "elements": "Si Si O O O Si O Si Si O O Si O O Si O O O O O O Si O O Si Si Si Si O O O Si O O O O Si O Si O O O O O Si O O O Si O O Si O Si O O Si O O O Si O Si O O O O O Si O Si O Hf O Hf O O O O O O O O O Hf Hf Hf Hf O O O O O O O Hf Hf Hf O O O O O Hf Hf O O O O Hf O Hf O O O Hf O Hf Hf O Hf O O Hf O O O O Hf Hf Hf O Hf O O O O O Hf O Hf O O O O O Sm O Ga O Sm O O O O Sm Sm Sm Ga O O Sm O O", "tags": "11010011101110000100101101000010011000100000001101111100010111110011101111111111112121212122211211222122222122221212212212121221212111212111122211111111111111111111", "positions_angstrom": [[9.42, 5.616, 13.565], [5.665, 7.465, 9.418], [6.332, 1.3, 5.077], [3.072, 2.561, 10.082], [5.314, 8.679, 8.284], [4.929, 1.329, 5.931], [8.143, 5.726, 14.583], [0.084, 3.003, 12.8], [1.995, 9.212, 15.339], [9.841, 3.925, 6.804], [5.713, 2.58, 9.48], [0.107, 0.218, 11.815], [9.461, 4.148, 12.895], [1.359, 10.039, 5.324], [8.41, 9.022, 7.271], [3.289, 8.158, 5.504], [5.456, 6.79, 6.3], [9.165, 6.854, 12.502], [3.045, 9.826, 7.517], [9.927, 9.384, 6.842], [4.378, 6.53, 9.873], [8.284, 3.799, 7.266], [9.831, 9.66, 12.864], [2.819, 8.488, 16.506], [10.483, 0.13, 5.969], [3.706, 3.473, 15.298], [7.74, 1.018, 5.851], [6.879, 6.454, 6.995], [4.402, 2.863, 6.011], [0.426, 1.409, 6.839], [5.385, 0.167, 14.617], [3.821, 6.833, 6.283], [3.861, 0.31, 5.24], [5.845, 8.707, 16.327], [9.88, 1.584, 12.354], [8.003, 7.577, 6.666], [0.567, 2.962, 7.23], [3.082, 6.84, 7.761], [1.675, 3.45, 10.021], [7.867, 2.301, 6.838], [8.279, 9.181, 8.863], [9.19, 0.723, 5.098], [6.716, 6.516, 8.614], [3.444, 5.372, 5.657], [4.472, 10.071, 8.29], [1.948, 3.514, 6.656], [7.568, 10.319, 11.34], [4.271, 0.239, 9.744], [2.856, 9.693, 5.886], [2.633, 8.733, 13.915], [7.524, 2.904, 11.281], [3.335, 5.736, 8.937], [6.285, 7.978, 10.764], [7.346, 2.745, 9.702], [8.104, 3.951, 8.858], [0.556, 2.949, 8.848], [3.469, 4.04, 6.606], [1.669, 0.132, 12.022], [7.447, 10.14, 6.633], [0.658, 2.648, 14.276], [7.754, 4.971, 15.978], [5.01, 1.48, 11.796], [6.128, 9.225, 14.845], [1.058, 3.346, 11.524], [3.98, 4.497, 8.111], [5.157, 0.792, 7.464], [2.096, 5.042, 9.762], [10.029, 10.367, 10.342], [4.505, 1.787, 10.238], [7.414, 4.981, 6.57], [8.442, 10.412, 9.93], [2.189, 0.351, 15.271], [0.5, 6.839, 19.786], [6.136, 0.219, 19.825], [7.704, 1.531, 19.762], [3.785, 5.174, 18.57], [2.34, 0.08, 20.023], [9.336, 0.332, 19.247], [4.16, 10.336, 18.269], [0.499, 2.632, 17.99], [0.977, 5.109, 18.829], [9.549, 2.703, 20.276], [2.431, 9.648, 23.914], [2.479, 7.689, 20.123], [2.429, 2.964, 22.389], [0.93, 1.711, 16.045], [5.928, 8.212, 22.394], [7.728, 7.014, 19.787], [4.179, 6.809, 21.908], [5.904, 2.694, 20.273], [9.431, 9.644, 23.919], [7.679, 9.331, 22.102], [2.428, 1.587, 23.861], [9.21, 5.612, 19.813], [7.742, 9.319, 14.519], [4.181, 0.298, 23.486], [2.512, 9.131, 18.478], [6.599, 1.699, 15.69], [2.43, 6.838, 23.864], [0.68, 9.331, 22.099], [0.682, 6.81, 21.908], [5.658, 7.996, 13.907], [0.679, 4.081, 22.096], [5.929, 2.964, 22.389], [7.68, 0.297, 23.487], [2.427, 4.396, 23.915], [7.678, 6.811, 21.908], [9.638, 0.732, 15.791], [4.178, 1.56, 21.905], [7.68, 5.547, 23.488], [0.682, 1.559, 21.903], [9.43, 2.963, 22.388], [9.445, 8.051, 20.356], [5.931, 4.392, 23.918], [5.949, 8.092, 20.259], [4.179, 5.548, 23.49], [7.681, 1.559, 21.904], [4.449, 6.632, 19.803], [0.68, 5.547, 23.486], [9.43, 6.834, 23.862], [0.655, 1.232, 19.669], [4.18, 4.082, 22.101], [4.43, 7.799, 18.229], [9.43, 8.213, 22.393], [7.559, 1.412, 13.838], [4.183, 9.334, 22.097], [9.43, 1.583, 23.857], [5.061, 2.881, 16.072], [2.431, 8.214, 22.392], [4.257, 1.19, 19.817], [0.68, 0.298, 23.485], [6.95, 0.515, 17.257], [2.421, 3.719, 18.403], [7.796, 3.026, 18.428], [5.929, 9.642, 23.923], [0.646, 8.123, 18.29], [9.43, 4.394, 23.916], [2.223, 2.72, 20.172], [5.978, 9.357, 18.269], [6.213, 5.626, 19.598], [9.552, 4.077, 18.596], [5.931, 1.582, 23.856], [7.68, 4.082, 22.099], [5.927, 6.833, 23.864], [6.348, 5.548, 16.588], [8.954, 5.176, 17.058], [0.67, 7.854, 13.306], [2.442, 3.163, 16.388], [6.888, 1.452, 12.14], [7.647, 3.372, 15.739], [5.767, 3.942, 18.248], [3.787, 5.068, 15.195], [1.12, 0.174, 17.749], [4.08, 2.536, 18.423], [8.033, 1.315, 9.259], [7.428, 8.173, 12.452], [3.44, 0.582, 13.323], [9.615, 9.49, 17.41], [8.961, 0.212, 14.169], [7.789, 8.306, 18.24], [3.516, 2.572, 14.0], [4.581, 6.881, 15.945], [0.366, 5.98, 14.165], [0.419, 8.807, 15.331]]}, "structure_after_r2SCAN": {"cell_angstrom": [10.5, 10.5, 29.0], "elements": "Si Si O O O Si O Si Si O O Si O O Si O O O O O O Si O O Si Si Si Si O O O Si O O O O Si O Si O O O O O Si O O O Si O O Si O Si O O Si O O O Si O Si O O O O O Si O Si O Hf O Hf O O O O O O O O O Hf Hf Hf Hf O O O O O O O Hf Hf Hf O O O O O Hf Hf O O O O Hf O Hf O O O Hf O Hf Hf O Hf O O Hf O O O O Hf Hf Hf O Hf O O O O O Hf O Hf O O O O O Sm O Ga O Sm O O O O Sm Sm Sm Ga O O Sm O O", "tags": "11010011101110000100101101000010011000100000001101111100010111110011101111111111112121212122211211222122222122221212212212121221212111212111122211111111111111111111", "positions_angstrom": [[9.502, 5.737, 13.449], [5.673, 7.47, 9.427], [6.332, 1.3, 5.077], [3.059, 2.562, 10.059], [5.314, 8.679, 8.284], [4.929, 1.329, 5.931], [8.17, 5.973, 14.401], [0.105, 3.096, 12.79], [1.955, 9.44, 15.393], [9.841, 3.925, 6.804], [5.698, 2.629, 9.433], [0.033, 0.234, 11.806], [9.475, 4.237, 12.847], [1.359, 10.039, 5.324], [8.41, 9.022, 7.271], [3.289, 8.158, 5.504], [5.456, 6.79, 6.3], [9.317, 6.908, 12.319], [3.045, 9.826, 7.517], [9.927, 9.384, 6.842], [4.376, 6.532, 9.874], [8.284, 3.799, 7.266], [9.69, 9.716, 12.834], [2.699, 8.788, 16.636], [10.483, 0.13, 5.969], [3.684, 3.672, 15.23], [7.74, 1.018, 5.851], [6.879, 6.454, 6.995], [4.402, 2.863, 6.011], [0.426, 1.409, 6.839], [5.431, 0.408, 14.548], [3.821, 6.833, 6.283], [3.861, 0.31, 5.24], [5.748, 9.046, 16.35], [9.936, 1.634, 12.402], [8.003, 7.577, 6.666], [0.567, 2.962, 7.23], [3.082, 6.84, 7.761], [1.672, 3.46, 9.996], [7.867, 2.301, 6.838], [8.279, 9.181, 8.863], [9.19, 0.723, 5.098], [6.716, 6.516, 8.614], [3.444, 5.372, 5.657], [4.472, 10.071, 8.29], [1.948, 3.514, 6.656], [7.521, 10.376, 11.308], [4.272, 0.26, 9.738], [2.856, 9.693, 5.886], [2.772, 8.848, 14.103], [7.538, 2.941, 11.246], [3.344, 5.739, 8.929], [6.271, 7.991, 10.781], [7.328, 2.764, 9.678], [8.104, 3.951, 8.858], [0.556, 2.949, 8.848], [3.469, 4.04, 6.606], [1.572, -0.045, 12.054], [7.447, 10.14, 6.633], [0.701, 2.834, 14.256], [7.744, 5.282, 15.834], [5.026, 1.575, 11.748], [6.146, 9.472, 14.872], [1.073, 3.379, 11.5], [3.98, 4.497, 8.111], [5.157, 0.792, 7.464], [2.091, 5.042, 9.716], [9.981, 10.454, 10.318], [4.51, 1.822, 10.195], [7.414, 4.981, 6.57], [8.396, 10.441, 9.903], [2.146, 0.568, 15.278], [0.468, 7.192, 19.799], [6.139, 0.62, 19.783], [7.708, 1.921, 19.798], [3.73, 5.57, 18.528], [2.316, 0.482, 20.07], [9.321, 0.719, 19.306], [4.12, 10.723, 18.304], [0.487, 2.995, 17.972], [0.949, 5.471, 18.82], [9.548, 3.12, 20.281], [2.417, 10.032, 23.928], [2.45, 8.063, 20.167], [2.415, 3.348, 22.402], [0.94, 1.977, 16.074], [5.914, 8.597, 22.408], [7.685, 7.395, 19.82], [4.165, 7.194, 21.922], [5.897, 3.078, 20.282], [9.416, 10.029, 23.932], [7.665, 9.716, 22.115], [2.414, 1.972, 23.874], [9.157, 6.0, 19.712], [7.77, 9.513, 14.65], [4.167, 0.683, 23.499], [2.477, 9.508, 18.554], [6.616, 1.954, 15.608], [2.416, 7.223, 23.877], [0.665, 9.716, 22.112], [0.668, 7.195, 21.921], [5.66, 8.232, 13.952], [0.665, 4.466, 22.109], [5.915, 3.349, 22.402], [7.666, 0.682, 23.5], [2.413, 4.781, 23.929], [7.664, 7.196, 21.921], [9.659, 1.012, 15.736], [4.164, 1.945, 21.918], [7.666, 5.932, 23.501], [0.668, 1.944, 21.916], [9.416, 3.348, 22.402], [9.417, 8.417, 20.37], [5.917, 4.777, 23.931], [5.909, 8.475, 20.287], [4.165, 5.932, 23.503], [7.667, 1.944, 21.918], [4.414, 7.0, 19.805], [0.666, 5.932, 23.5], [9.416, 7.219, 23.875], [0.638, 1.63, 19.69], [4.166, 4.466, 22.114], [4.381, 8.198, 18.283], [9.416, 8.598, 22.406], [7.601, 1.58, 13.793], [4.169, 9.719, 22.111], [9.416, 1.968, 23.871], [5.032, 3.066, 15.994], [2.417, 8.599, 22.405], [4.251, 1.591, 19.825], [0.666, 0.683, 23.498], [6.976, 0.804, 17.183], [2.396, 4.086, 18.367], [7.828, 3.34, 18.398], [5.915, 10.026, 23.936], [0.618, 8.482, 18.337], [9.416, 4.779, 23.929], [2.208, 3.132, 20.167], [5.917, 9.713, 18.272], [6.184, 6.025, 19.554], [9.546, 4.448, 18.53], [5.917, 1.966, 23.869], [7.666, 4.466, 22.112], [5.913, 7.218, 23.877], [6.359, 5.913, 16.416], [8.955, 5.443, 16.917], [0.809, 8.014, 13.201], [2.444, 3.423, 16.36], [6.885, 1.509, 12.117], [7.584, 3.675, 15.655], [5.788, 4.31, 18.122], [3.782, 5.258, 15.1], [1.101, 0.549, 17.781], [4.053, 2.909, 18.414], [7.979, 1.326, 9.212], [7.503, 8.206, 12.507], [3.433, 0.705, 13.286], [9.508, 9.823, 17.412], [8.983, 0.369, 14.166], [7.701, 8.635, 18.255], [3.471, 2.764, 13.938], [4.413, 7.209, 15.844], [0.416, 6.092, 14.111], [0.398, 9.03, 15.258]]}, "notes_on_the_results": {"known_limit": "Where our DFT code holds a lanthanide's 4f shell in the core, it uses pslibrary's PAW files with an added f projector. That projector was set by agreement with VASP, so a repeat in VASP isn't wholly independent. "}, "run_times": ["melt and quench of 2 cells with the learned potential PET-MAD, 64 runs (164 atoms): 3,313 to 5,301 s each on 4 vCPUs (AMD EPYC, Intel Xeon).", "r²SCAN relaxation in our DFT code, 128 runs (164 atoms): 157 to 1,051 s each on 16 vCPUs (AMD EPYC, Intel Xeon).", "HSE06 single point in our DFT code, 4 runs (164 atoms): 526 to 1,251 s each on 16 vCPUs (AMD EPYC, Intel Xeon)."]}